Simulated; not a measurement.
{"formula": "Ba6AsSe2Br3", "space_group": "C2/m", "property": "orbital make-up of the electronic states", "method": {"name": "r²SCAN+rVV10, with Löwdin's projections of the states", "program": "our DFT code", "known_error": "In our tests on 61 crystals, our DFT code and VASP agreed within 0.05 eV on a centre and 1 point on a share nine times in ten, but another choice of orbitals often changes a share by 10 to 60% of itself, and typically moves a centre by 0.1 eV, or by 0.3 for an early metal's d and 0.7 for a metal's p."}, "notes": ["Our DFT code projects the states on free atoms' orbitals, made orthogonal by Löwdin's method, and our own script averages over energy, so counts and shares are approximate.", "A shell's centre is the mean energy of the middle 80% of its filled states, over all its element's atoms, and its marks are the means around their 10% and 90% points. Its count includes its share of the bonds, so a formally empty shell has one too.", "Energies are from the Fermi level, and states are counted down to −17 eV. A shell may have gaps between its marks, so its centre is a mean and needn't be a level. Weight in a distant band can pull a mark far out, and the centre too.", "Densities of states are of both spins, and are converged to about 5%, except beside narrow peaks and in dips. Those at the Fermi level are averaged over about 0.1 eV, so beside a steep edge they take in its tail.", "The rest of the states lies in shells that aren't named, such as most elements' outer s, or in no orbital, as between the atoms. Most metals' empty p shells aren't projected on, so their neighbours' counts and shares take in part of that weight.", "The empty d shell of Ba is projected on for the shares, and not for the counts.", "The d shell of Ba is wide enough to take in part of the neighbours' states, so its weight at the Fermi level can be too high.", "These states are calculated without spin–orbit coupling, which would split Ba 5p, Br 4p and Se 4p."], "values": {"filled_shells": {"Ba 5p": {"electrons_per_atom": 5.9, "centre_eV": -14.84, "lower_mark_eV": -15.3, "upper_mark_eV": -14.4}, "As 4s": {"electrons_per_atom": 1.8, "centre_eV": -10.17, "lower_mark_eV": -11.7, "upper_mark_eV": -10.1}, "As 4p": {"electrons_per_atom": 5.0, "centre_eV": -2.27, "lower_mark_eV": -2.9, "upper_mark_eV": -2.2}, "Se 4p": {"electrons_per_atom": 5.4, "centre_eV": -3.88, "lower_mark_eV": -4.2, "upper_mark_eV": -3.7}, "Br 4p": {"electrons_per_atom": 5.8, "centre_eV": -6.22, "lower_mark_eV": -6.5, "upper_mark_eV": -6.1}}, "states_at_the_fermi_level_per_eV_per_atom": 0.34, "mean_states_per_eV_per_atom_in_ranges_from_the_fermi_level": {"−1.5 to 0 eV": 0.11, "−0.3 to 0 eV": 0.3, "0 to 0.3 eV": 0.46, "0 to 1.5 eV": 0.66}, "shares_at_the_fermi_level_percent": {"Ba 5d": 90, "Br 4p": 2, "Se 4p": 1, "As 4p": 1, "the rest": 6}, "states_at_the_fermi_level_per_eV_per_atom_of_its_element": {"Ba 5d": 0.61, "As 4s": 0.001, "As 4p": 0.044, "Se 4p": 0.027, "Br 4p": 0.027}}, "structure": {"cell": {"a": 8.114, "b": 14.046, "c": 8.074, "beta": 109.59}, "sites": [["Ba", "4i", 0.2521, 0, 0.7688], ["Ba", "8j", 0.2413, 0.1645, 0.2305], ["As", "2a", 0, 0, 0], ["Se", "4g", 0, 0.3334, 0], ["Br", "2d", 0, 0.5, 0.5], ["Br", "4h", 0, 0.1674, 0.5]], "relaxed_in": "r²SCAN+rVV10", "starting_structure": "a calculated one from the Alexandria database"}, "ground_state": {"method": "r²SCAN+rVV10", "program": "our DFT code", "energy_above_hull_meV_per_atom": 0, "magnetic_order": "none"}, "notes_on_the_results": {"notes": ["Within 1.5 eV of the Fermi level the density of states, per eV and atom and averaged over about 0.1 eV, is highest (0.94) at +1.40 eV. Unaveraged, it is under 0.002, as in a gap or a very light band, from about −2.15 to −0.85 eV."]}, "run_times": {"this_property": ["Our DFT code, r²SCAN+rVV10 single point with density of states, 2 runs (12 atoms, 180 k-points, 900-point k-mesh for the density of states): 83 s to 2.3 min each on 16 vCPUs (Intel Xeon).", "Of these, the runs added for the analysis of the shells (methods run: r²SCAN+rVV10) used 22 vCPU-minutes.", "Of these, the runs added for the analysis of the Fermi level (methods run: r²SCAN+rVV10) used 36 vCPU-minutes.", "A calculation may also rest on runs that weren't added for it."]}}